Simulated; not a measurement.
{"formula": "La2In2Si", "space_group": "Cmcm", "property": "magnetic moments under pressure", "method": {"name": "r²SCAN, from cells of slightly less and more volume with the shape and atoms relaxed, at 0 K", "program": "dft", "known_error": "In our tests of r²SCAN on three strongly magnetic metals, the net moment's fall with pressure was within 12% of the measured one in two of them, but three times too small in YFe₂, and in 29 crystals whose d ln m/d ln V was 1 or more, another meta-GGA found no magnetic order in half, and typically differed by a factor of two in the rest."}, "notes": ["The remaining notes are on the crystal's structure and ground state.", "r²SCAN can give a metal moments that are too large, or that the real one lacks, and can choose the wrong order."], "caution": "Some of these results are doubtful; see the notes after them.", "values": {"log_moment_slope_with_log_volume": -0.53, "hydrostatic_bulk_modulus_GPa": 62.8}, "structure": {"cell": {"a": 4.234, "b": 28.236, "c": 4.742}, "sites": [["La", "4c", 0, 0.0783, 0.25], ["La", "4c", 0, 0.7067, 0.25], ["In", "4c", 0, 0.3763, 0.25], ["In", "4c", 0, 0.4751, 0.25], ["Si", "4c", 0, 0.8192, 0.25]], "relaxed_in": "r²SCAN", "starting_structure": "a calculated one from the Open Quantum Materials Database"}, "ground_state": {"method": "r²SCAN", "program": "dft", "energy_above_hull_meV_per_atom": 50, "magnetic_order": "ferromagnetic", "kind_of_order_is_decided_in_this_method": false}, "notes_on_the_results": {"notes": ["With 2% less and more volume (steps of 0.02 in ln V), and the shape and atoms relaxed, in the same magnetic order, the pressure changes by +1.31 and −1.20 GPa, which is a bulk modulus of 62.8 GPa. Each 1% of volume changes a by 0.39%, b by 0.28% and c by 0.33%.", "The integral of the spin density's size, which is 0.10 μB per atom, changes by +1.06% when squeezed and by −1.07% when stretched, so d ln m/d ln V is −0.53. The net moment changes by +0.007 and −0.007 μB per formula unit.", "Its elastic constants didn't settle whether the structure is mechanically stable, and these results are for it with its symmetry kept."]}, "run_times": {"this_property": ["r²SCAN relaxation in a fixed cell, 6 runs (10 atoms, 432 k-points, spin-polarised): from 64 s (3 steps) to 2.1 min (4 steps) on 16 vCPUs (Intel Xeon), summing to 9.2 min."]}}